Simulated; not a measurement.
{"formula": "Ti4InAsN2", "space_group": "P-6m2", "property": "Bader charges", "method": {"name": "r²SCAN, with Bader's analysis of the density", "program": "our DFT code", "known_error": "In our tests on over 100 crystals, our DFT code's and VASP's mean charges of an element differed by 0.01 e in the median, and by about 0.3 e at most, in perchlorates, where our DFT code's match a calculation with all the electrons."}, "notes": ["Sites are numbered by element in the order of the structure's list, and are given only where an element's atoms differ by 0.05 e or more.", "A Bader charge is not an oxidation state: in a salt it's usually smaller, and in an alloy it also counts how the atoms share the space.", "Our own script averages the atoms' charges, and gives any maximum of the density on a bond between two like atoms of a non-metal or metalloid to those atoms.", "Electrons between the atoms, as in an electride, count as an atom's unless the density has a maximum there."], "values": {"mean_charges_e": {"Ti": 1.49, "In": -0.87, "As": -1.23, "N": -1.93}, "charges_of_unlike_sites_e": {"Ti1": 1.54, "Ti2": 1.44}, "mean_basin_volumes_Å3": {"Ti": 9.7, "In": 25.6, "As": 20.4, "N": 12.1}}, "structure": {"cell": {"a": 3.139, "c": 12.766}, "sites": [["Ti", "2g", 0, 0, 0.3562], ["Ti", "2h", "1/3", "2/3", 0.1862], ["In", "1a", 0, 0, 0], ["As", "1d", "1/3", "2/3", 0.5], ["N", "2i", "2/3", "1/3", 0.2683]], "relaxed_in": "r²SCAN", "starting_structure": "a calculated one from the Open Quantum Materials Database"}, "ground_state": {"method": "r²SCAN", "program": "our DFT code", "energy_above_hull_meV_per_atom": 48, "magnetic_order": "none"}, "run_times": {"this_property": ["Our DFT code, r²SCAN single point with Bader charges (8 atoms, 1,024 k-points): 27 s on 4 vCPUs (AMD EPYC)."]}}